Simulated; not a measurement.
{"formula": "ZnP2S6", "space_group": "C2/c", "property": "point defect", "of": {"defect": "interstitial H"}, "method": {"name": "HSE06 supercell at one k-point, with the atoms held where r²SCAN left them after a search in PBEsol, and corrected for its size", "program": "VASP 6.6.1, with our DFT code for the band gap and the permittivities, and pydefect 0.10.1 for the correction", "known_error": "Hydrogen's levels were 0.09 eV from measured ones on average in eight semiconductors, though in wide gaps it came out deep where a shallow state is also seen."}, "notes": ["Charges from +1 to −1 were calculated, in a supercell of 54 atoms whose images lie 11.2 Å apart. There, at one mean-value k-point, away from Γ, VASP relaxed eleven defect structures with PBEsol, and then, with r²SCAN, the best at each charge that the defect held. A relaxation stops, often at its first step in the second functional, once it is predicted to gain under 4 meV more in the first or 8 meV in the second, and that gain is counted. One that runs out of steps may have up to 50 meV left. The size correction (after Kumagai and Oba) uses a static permittivity of 7.5 to 10.8 by axis.", "Only its likeliest places were calculated, so a lower one may have been missed. Only the nearest neighbours are listed, so longer bonds may be left out.", "The remaining notes are on the crystal's structure and ground state.", "The gap in r²SCAN is typically 20 to 30% too narrow, by our tests."], "caution": "Some of these results are doubtful; see the notes after them.", "structure": {"cell": {"a": 12.508, "b": 12.54, "c": 5.671, "beta": 116.63}, "sites": [["Zn", "4e", 0, 0.2132, 0.25], ["P", "8f", 0.219, 0.4152, 0.3005], ["S", "8f", 0.1067, 0.0864, 0.5923], ["S", "8f", 0.1299, 0.2854, 0.1034], ["S", "8f", 0.1515, 0.44, 0.5793]], "relaxed_in": "r²SCAN", "starting_structure": "a calculated one from the Alexandria database"}, "values": {"host_band_gap_eV": 3.04, "stable_charges": [1, -1], "transition_levels": [{"charges": "+1/-1", "above_valence_band_eV": 1.39, "below_conduction_band_eV": 1.66}]}, "ground_state": {"method": "r²SCAN", "program": "our DFT code", "energy_above_hull_meV_per_atom": 45, "magnetic_order": "none"}, "notes_on_the_results": {"notes": ["VASP then ran HSE06 on three of the defect's structures and on the perfect cell, with the atoms held. Those are the states that were stable in r²SCAN or might become so, and the hybrid hasn't tested any other charge. The valence-band top is the perfect cell's highest level, moved by r²SCAN's step from its k-point to the true top, and the gap of 3.0 eV is HSE06's by our DFT code.", "As the Fermi level rises through the gap, the defect's charge goes from +1 to −1. (+1/−1) lies 1.39 eV above the valence-band top and 1.66 eV below the conduction-band bottom. It takes more than one electron at once (negative U), and there the charge 0 lies 0.80 eV higher.", "Counting from the valence-band top, the study from r²SCAN's energies, in the same gap, has (+1/−1) at 1.36 eV.", "At a charge of +1, it has 1 S at 1.36 Å, and one Zn atom has moved 0.9 Å away from it. At a charge of −1, it has 1 P at 1.40 Å, and one P atom has moved 1.1 Å towards it.", "At a charge of 0 and −1 at least one starting structure didn't settle, or rearranged the whole cell, and is left out. Not every starting structure settled in the search for a distortion that traps a hole at a charge of −1, so a lower state at a charge of 0 may have been missed.", "HSE06 often makes so wide a gap too narrow, by a few tenths of an eV or, in the widest, by over 2 eV, so levels may lie further from one edge or both than is given, and one just inside the true gap may be missed."]}, "run_times": {"this_property": ["Our DFT code, r²SCAN single point (18 atoms, 24 k-points): 16 s on 4 vCPUs (Intel Xeon).", "Our DFT code, HSE06 single point with band energies (18 atoms, 24 k-points, bands at 3 k-points): 69 s on 16 vCPUs (AMD EPYC).", "Our DFT code, r²SCAN single point with band energies (18 atoms, 45 k-points, bands at 4 k-points): 18 s on 4 vCPUs (Intel Xeon).", "Our DFT code, r²SCAN DFPT Γ-point phonons, permittivity and Born charges with their ground state (18 atoms, 45 k-points, further k-points of its own for the field's response): 35 s on 16 vCPUs (AMD EPYC).", "pydefect, finite-size charge corrections, 15 runs: 2 to 3 s each on 4 vCPUs (AMD EPYC), summing to 31 s.", "Its runs, timed or not, include those on the perfect crystal, and the semilocal search for the defect's structures."]}}